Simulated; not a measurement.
{"formula": "BaCeTi2O5", "space_group": "P4/mmm", "property": "electric field gradients and quadrupole couplings", "method": {"name": "r²SCAN+U (U = 1 eV on Ce and 1.4 eV on Ti)", "program": "dft", "known_error": "In our tests on 74 crystals, none a known magnet or with a U, 83 quadrupole couplings lay typically 10% from the measured ones, but small ones can be far off, and in four salts with nearly degenerate d orbitals Fe's Mössbauer splittings were mostly 1.6 to 3 times too large."}, "notes": ["The gradients are for atoms at rest. Vzz is the tensor's principal value of largest size. A coupling is the size of eQVzz/h, for the isotope's tabulated quadrupole moment Q (Stone, IAEA, INDC(NDS)-0833, 2021). A site's number counts its element's sites in the structure's order.", "Spin–orbit coupling is left out, which can move the gradients at and beside Ce. In our tests it moved some heavy elements' by next to nothing, and Bi's in Bi₂Se₃ by over half.", "The remaining notes are on the crystal's structure and ground state.", "r²SCAN+U can choose the wrong magnetic order, or give one to a crystal that really has none."], "caution": "Some of these results are doubtful; see the notes after them.", "values": {"sites": {"Ba": {"Vzz_1e21_V_per_m2": 5.27, "asymmetry": 0.0, "isotope": "137Ba", "quadrupole_coupling_size_MHz": 30.1, "highest_NQR_line_MHz": 15.0}, "Ce": {"Vzz_1e21_V_per_m2": null}, "Ti": {"Vzz_1e21_V_per_m2": 2.68, "asymmetry": 0.0, "Vzz_axis": "along c (towards a neighbouring O)", "isotope": "49Ti", "quadrupole_coupling_size_MHz": 16.0, "highest_NQR_line_MHz": 3.43}, "O1": {"Vzz_1e21_V_per_m2": 2.59, "asymmetry": 0.0, "isotope": "17O", "quadrupole_coupling_size_MHz": 1.61, "highest_NQR_line_MHz": 0.482}, "O2": {"Vzz_1e21_V_per_m2": 1.12, "asymmetry": 0.47, "isotope": "17O", "quadrupole_coupling_size_MHz": 0.696, "highest_NQR_line_MHz": 0.201}}}, "structure": {"cell": {"a": 3.977, "c": 7.651}, "sites": [["Ba", "1a", 0, 0, 0], ["Ce", "1b", 0, 0, 0.5], ["Ti", "2h", 0.5, 0.5, 0.2668], ["O", "1c", 0.5, 0.5, 0], ["O", "4i", 0, 0.5, 0.2816]], "relaxed_in": "r²SCAN+U (U = 1 eV on Ce and 1.4 eV on Ti)", "starting_structure": "a calculated one, made by putting other elements into a structure from the Materials Project or the Crystallography Open Database and relaxing it with the learned potential PET-OMat"}, "ground_state": {"method": "r²SCAN+U", "program": "dft", "energy_above_hull_meV_per_atom": 31, "magnetic_order": "antiferromagnetic"}, "notes_on_the_results": {"notes": ["In 10²¹ V/m², Vzz comes out as −0.15 (asymmetry 0.00) at Ce. That isn't given as a value, since the f shell may be partly filled, and this calculation can't be relied on for which of its orbitals are filled.", "At Ti, a coarser mesh of k-points changes the gradient by 6%.", "At Ba, O1 and O2, a coarser mesh of k-points may change the gradient by up to a quarter, or by 0.04 × 10²¹ V/m² where it is small.", "The gradients are those of the magnetic state, whose order, uneven filling of the orbitals or slight distortion can give a site a gradient or an asymmetry that the structure's symmetry forbids. Where it makes a site's atoms differ, the largest is given. Vzz runs from +2.53 to +2.68 at Ti and from −0.91 to +1.12 at O2. An NQR line leaves out the hyperfine field of that order, which would split it.", "The remaining notes are on the crystal's structure and ground state.", "The lowest calculated mixture of competing phases rests on the fitted energy of Ti, with which that metal's compounds are usually off by 0.1 eV for each of its atoms, and seldom by over 0.3. Alloys and other metal-rich compounds of Ti are left out in r²SCAN+U, and one of them might lower the mixture.", "In its magnetic order, a distortion shifts atoms by up to 0.03 Å, which is averaged out in the structure that is given.", "The electrons with a U may settle in several states, and this is the lowest that a search found in this cell.", "The crystal comes out as a metal with its U, which suits insulators: a U favours moments, and an order of charges or orbitals that would open a gap can be missed."]}, "run_times": {"this_property": ["r²SCAN+U single point with electric field gradients, 2 runs (18 atoms, spin-polarised): 45 s (392 k-points) and 86 s (768 k-points) on 16 vCPUs (Intel Xeon)."]}}